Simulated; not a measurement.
{"formula": "Ru3IrO8", "space_group": "Immm", "property": "vacancy", "of": {"defect": "Ir vacancy", "charge": 0}, "method": {"name": "r²SCAN supercell, relaxed in a fixed cell", "program": "dft", "known_error": "In 25 pure metals the vacancy's energy was 0.3 eV from the measured one on average and up to 1.1 eV off; no alloy or metallic compound was checked, and of magnetic compounds only two oxides, whose O vacancies were 0.3 and 0.9 eV too high."}, "notes": ["It is in a ferrimagnetic supercell of 96 atoms that repeats every 10.9 Å.", "In the compound the chemical potential of Ir is at most its element's, and wherever it is lower, the vacancy costs less by as much.", "The values leave out spin–orbit coupling.", "The remaining notes are on the crystal's structure and ground state.", "Without a U, r²SCAN can turn an insulating oxide or halide with moments into a metal.", "The magnetic orders were compared without spin–orbit coupling, which is strong on Ru, and can change which is lowest.", "r²SCAN can give a metal moments that are too large, or that the real one lacks, and can choose the wrong order."], "values": {"formation_energy_with_its_atom_put_in_its_element_eV": 3.12, "the_same_with_no_atom_moved_eV": 5.57, "element_as": "fcc Ir (space group Fm-3m)", "change_of_net_moment_muB": 1.6}, "structure": {"cell": {"a": 6.259, "b": 6.347, "c": 6.341}, "sites": [["Ru", "2a", 0, 0, 0], ["Ru", "4f", 0.2507, 0.5, 0], ["Ir", "2b", 0, 0.5, 0.5], ["O", "4i", 0, 0, 0.3058], ["O", "4j", 0.5, 0, 0.3061], ["O", "8n", 0.2496, 0.1941, 0]], "relaxed_in": "r²SCAN", "starting_structure": "an ordered model of a disordered alloy, made by putting other elements into a structure from the Materials Project or the Crystallography Open Database and relaxing it with the learned potential PET-OMat"}, "ground_state": {"method": "r²SCAN", "program": "dft", "energy_above_hull_meV_per_atom": 0, "magnetic_order": "ferrimagnetic"}, "notes_on_the_results": {"notes": ["Relaxing moves the nearest atoms: 6 O by 0.20 Å outwards on average.", "A learned potential (PET-OMat) gave DFT its first guess, and found no other low minimum by pushing the atoms around this vacancy."]}, "run_times": {"this_property": ["The learned potential PET-OMat, relaxations of a supercell with a vacancy (95 atoms, 1 defect position): 64 s on 16 vCPUs (AMD EPYC).", "r²SCAN relaxation in a fixed cell, 2 runs (3×3×3 k-mesh, spin-polarised, 5 steps): 2.0 min (96 atoms) and 2.2 min (95 atoms) on 16 vCPUs (AMD EPYC).", "r²SCAN single point, 2 runs (12 atoms, spin-polarised): 31 s (6×6×6 k-mesh) and 89 s (1,536 k-points) on 4 vCPUs (Intel Xeon).", "r²SCAN single point, 2 runs (95 atoms, spin-polarised): 68 s (3×3×3 k-mesh) and 5.2 min (192 k-points) on 16 vCPUs (AMD EPYC).", "Together these used 3.2 vCPU-hours.", "Its runs, timed or not, include those on the perfect crystal, but not any shared ones behind its element's energy."]}}